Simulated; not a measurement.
{"formula": "PtGeS", "space_group": "P2_13", "property": "relaxed structure and formation energy", "method": {"name": "r²SCAN", "program": "our DFT code", "known_error": "On compounds other than oxides and halides in our tests, it missed measured formation enthalpies by 0.06 eV per atom and volumes by 1.6% on average. Its competing phases and elements may have used any of our builds. Put on one zero, their energies agreed within 0.13 meV per atom in nine of ten, but about one magnetic run in fifty ended in another state."}, "notes": ["A learned potential took the relaxation's first steps, and DFT finished it. No distortion of lower symmetry was looked for, except any that an order of spins or orbitals brings, so the crystal may be unstable against one.", "The values with spin–orbit coupling rest on a further run, with no atom moved. All the others leave it out. In our tests on six compounds, our DFT code and VASP differed by 0.01 eV per atom on average in the coupling's effect on the formation energy.", "The hull is built from a list of measured and predicted phases of these elements, in the same method. Most of those were relaxed by a learned potential and then loosely by DFT, which in a few left the potential's cell as it was.", "In our tests the cohesive energies of 22 transition metals missed by 0.4 eV per atom on average, and a compound carries its elements' errors in proportion.", "The formation energy is relative to fcc Pt, diamond Ge and orthorhombic S₈.", "The gap in r²SCAN is typically 20 to 30% too narrow, by our tests."], "values": {"formation_energy_eV_per_atom": -0.66, "energy_above_hull_meV_per_atom": 18, "cohesive_energy_eV_per_atom": 4.83, "band_gap_eV": 1.21, "gap_is_direct": false, "least_direct_gap_eV": 1.58, "density_g_per_cm3": 9.69, "volume_Å3_per_atom": 17.12, "magnetic_order": "none", "formation_energy_with_spin_orbit_eV_per_atom": -0.648, "band_gap_with_spin_orbit_eV": 1.2, "least_direct_gap_with_spin_orbit_eV": 1.53, "dimensions_of_bonding": 3, "is_polar": false, "nearest_neighbours_Å": {"Ge–S": 2.33, "Pt–Ge": 2.46}, "neighbours": {"Pt": "3 Ge at 2.46 Å and 3 S at 2.47 Å", "Ge": "1 S at 2.33 Å and 3 Pt at 2.46 Å [6 more S at 3.36 Å]", "S": "1 Ge at 2.33 Å and 3 Pt at 2.47 Å [SGePt₃ tetrahedron, angles 103 to 115°]"}, "shortest_distances_of_other_pairs_Å": {"Ge–Ge": 3.62}, "lowest_mixture_of_other_formulas": [{"formula": "PtGe", "space_group": "Pnma", "share_of_atoms": 0.444, "formation_energy_eV_per_atom": -0.471, "structure_is_from": "the Materials Project"}, {"formula": "GeS2", "space_group": "P2_1/c", "share_of_atoms": 0.333, "formation_energy_eV_per_atom": -0.402, "structure_is_from": "the Materials Project"}, {"formula": "PtS", "space_group": "P4_2/mmc", "share_of_atoms": 0.222, "formation_energy_eV_per_atom": -0.546, "structure_is_from": "the Materials Project"}], "energy_above_that_mixture_meV_per_atom": -195}, "structure": {"cell": {"a": 5.901}, "sites": [["Pt", "4a", 0.2508, 0.2508, 0.2508], ["Ge", "4a", 0.8636, 0.8636, 0.8636], ["S", "4a", 0.6357, 0.6357, 0.6357]], "relaxed_in": "r²SCAN", "before_relaxation": {"source": "a guess, made by putting other elements into another crystal's structure, and relaxing or resizing it with learned potentials", "space_group": "P2_13", "cell": {"a": 5.917}, "sites": [["Pt", "4a", 0.2511, 0.2511, 0.2511], ["Ge", "4a", 0.8652, 0.8652, 0.8652], ["S", "4a", 0.6374, 0.6374, 0.6374]]}}, "notes_on_the_results": {"notes": ["Through its 3 S, Pt shares corners with 6 Pt (Pt–S–Pt 115°). That count leaves out Ge.", "The crystal lies 18 meV per atom above another structure of this formula, one from the Materials Project in space group Pca2_1. That structure has a formation energy of −0.678 eV per atom and 17.1 Å³ per atom, and is listed with 12 atoms in its primitive cell. On its own mesh of k-points, that structure's gap is 1.2 eV in r²SCAN. The Materials Project or the COD lists a sample in that space group.", "The relaxed crystal is itself among the listed phases, one built by analogy with a form of PtSnS.", "No moments survive from a start with parallel spins.", "The band gap is indirect, from a point near k = (0.4, 0.37, 0) to a point near k = (0.2, 0, 0). The least direct gap lies at a point near k = (0.34, 0.27, 0). Here k is in the reciprocal axes of the conventional cell."]}, "run_times": {"relaxation_and_ground_state": ["The learned potential PET-MAD, first guess at the structure, which DFT may not use (12 atoms): 14 s on 4 vCPUs (AMD EPYC).", "Our DFT code, r²SCAN single point, 3 runs (12 atoms): from 6 s (32 k-points) to 12 s (54 k-points, spin-polarised) on 4 vCPUs (AMD EPYC), summing to 29 s.", "Our DFT code, r²SCAN relaxation (12 atoms, 54 k-points, 5 steps): 12 s on 4 vCPUs (AMD EPYC).", "Our DFT code, r²SCAN single point with band energies, 5 runs (12 atoms, 54 k-points): from 9 s (bands at 15 k-points) to 13 s (bands at 32 k-points) on 4 vCPUs (AMD EPYC), summing to 54 s.", "Our DFT code, r²SCAN+SOC single point with band energies, 2 runs (12 atoms, 32 k-points, bands at 12 k-points): 9 s each on 16 vCPUs (AMD EPYC).", "Together these used 12 vCPU-minutes."]}}